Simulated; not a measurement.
{"formula": "HfTi4Ir", "space_group": "C2/m", "property": "magnetic moments under pressure", "method": {"name": "r²SCAN, from cells of slightly less and more volume with the shape and atoms relaxed, at 0 K", "program": "dft", "known_error": "In our tests of r²SCAN on three strongly magnetic metals, the net moment's fall with pressure was within 12% of the measured one in two of them, but three times too small in YFe₂, and in 29 crystals whose d ln m/d ln V was 1 or more, another meta-GGA found no magnetic order in half, and typically differed by a factor of two in the rest."}, "notes": ["The values leave out spin–orbit coupling."], "caution": "The crystal's structure or ground state is in some doubt; see the notes after the results.", "structure": {"cell": {"a": 9.764, "b": 4.545, "c": 5.52, "beta": 123.05}, "sites": [["Hf", "2a", 0, 0, 0], ["Ti", "4i", 0.3008, 0, 0.6547], ["Ti", "4i", 0.3437, 0, 0.1826], ["Ir", "2c", 0, 0, 0.5]], "relaxed_in": "r²SCAN", "starting_structure": "a calculated one from the Alexandria database"}, "values": {"log_moment_slope_with_log_volume": 2.55, "hydrostatic_bulk_modulus_GPa": 141}, "ground_state": {"method": "r²SCAN", "program": "dft", "energy_above_hull_meV_per_atom": 19, "magnetic_order": "antiferromagnetic", "kind_of_order_is_decided_in_this_method": false}, "notes_on_the_results": {"notes": ["With 2% less and more volume (steps of 0.02 in ln V), and the shape and atoms relaxed, in the same magnetic order, the pressure changes by +2.92 and −2.71 GPa, which is a bulk modulus of 141 GPa. Each 1% of volume changes a by 0.32%, b by 0.32% and c by 0.31%, and the angles too.", "The integral of the spin density's size, which is 0.26 μB per atom, changes by −5.00% when squeezed and by +5.18% when stretched, so d ln m/d ln V is 2.55.", "The remaining notes are on the crystal's structure and ground state.", "The magnetic order is undecided, since the lowest states are too close to rank with confidence. DFT often gives a metal weak moments that the real one lacks, so this one's may not be real."]}, "run_times": {"this_property": ["r²SCAN relaxation in a fixed cell, 7 runs (6 atoms, 864 k-points, spin-polarised): from 37 s (1 step) to 1.8 min (5 steps) on 16 vCPUs (AMD EPYC), summing to 7.9 min."]}}